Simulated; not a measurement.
{"formula": "La5MgRe3O16", "space_group": "P-1", "property": "magnetic ground state among collinear orders", "method": {"name": "r²SCAN", "program": "dft", "known_error": "On insulators without a U in our tests, it told rightly whether a magnet has a net moment or is an antiferromagnet in 124 of 135, missed measured ordered moments by 0.4 μB on average, and gave an order to 9 of 22 that really have none. Its competing phases and elements may have used any of our builds. Put on one zero, their energies agreed within 0.13 meV per atom in nine of ten, but about one magnetic run in fifty ended in another state."}, "notes": ["The moments are spins alone, and a site's is that within a sphere whose radius is about 0.4 of its atom's shortest bond. That holds only a third to three quarters of a 4d or 5d ion's spin.", "A label such as Re1 counts that element's sites, in the structure's order.", "The values with spin–orbit coupling rest on a further run, with no atom moved and the spins started along c. All the others leave it out.", "The magnetic orders were compared without spin–orbit coupling, which is strong on Re, and can change which is lowest."], "caution": "Some of these results are doubtful; see the notes after them.", "values": {"magnetic_order": "antiferromagnetic", "kind_of_order_is_decided_in_this_method": true, "net_moment_μB_per_formula_unit": 0.0, "site_moments_μB": {"Re1": [0.84, -0.84], "O1": [0.05, -0.05], "O2": [0.04, -0.04], "O5": [0.07, -0.07]}, "with_spin_orbit": {"sizes_of_spin_moments_μB": {"Re": {"from": 0.01, "to": 0.82}}}, "without_it_on_the_same_k_points": {"sizes_of_spin_moments_μB": {"Re": {"from": 0.01, "to": 0.84}}}, "list_of_orders": [{"order": "the ground state's order (spins opposed in all of the Re1–Re1 pairs at 5.64 Å and all at 10.17 Å)", "energy_meV_per_magnetic_atom": -7.6}, {"order": "spins opposed in all of the Re1–Re1 pairs at 5.64 Å and none at 10.17 Å", "energy_meV_per_magnetic_atom": -7.5}, {"order": "spins opposed in half of the Re1–Re1 pairs at 5.64 Å and all at 10.17 Å", "energy_meV_per_magnetic_atom": -4.1}, {"order": "spins opposed in half of the Re1–Re1 pairs at 5.64 Å and none at 10.17 Å", "energy_meV_per_magnetic_atom": -4.1}, {"order": "parallel spins", "energy_meV_per_magnetic_atom": 0}]}, "structure": {"cell": {"a": 5.637, "b": 5.638, "c": 10.17, "alpha": 93.47, "beta": 93.28, "gamma": 90.87}, "sites": [["La", "1a", 0, 0, 0], ["La", "2i", 0.0325, 0.5066, 0.7036], ["La", "2i", 0.4857, 0.9738, 0.3036], ["Mg", "1h", 0.5, 0.5, 0.5], ["Re", "1b", 0, 0, 0.5], ["Re", "2i", 0.4447, 0.4439, 0.105], ["O", "2i", 0.0726, 0.0742, 0.6847], ["O", "2i", 0.1917, 0.28, 0.4639], ["O", "2i", 0.2249, 0.2207, 0.1749], ["O", "2i", 0.2289, 0.6956, 0.1341], ["O", "2i", 0.2961, 0.8002, 0.499], ["O", "2i", 0.2975, 0.7647, 0.8655], ["O", "2i", 0.3099, 0.3051, 0.935], ["O", "2i", 0.4581, 0.4577, 0.6987]], "relaxed_in": "r²SCAN", "starting_structure": "a measured one from the Crystallography Open Database"}, "ground_state": {"method": "r²SCAN", "program": "dft", "energy_above_hull_meV_per_atom": 9}, "notes_on_the_results": {"notes": ["By their coarse meshes of k-points, the list's energies can be several meV off.", "Spins are opposed in all of the Re1–Re1 pairs at 5.64 Å and in none at 7.91 Å. The spins form alternating (1 1 −1) layers, 3.8 Å apart.", "This is the lowest state found from nine collinear starts. The list's distances and energies, per magnetic atom, are from rougher runs with fewer k-points, on the structure relaxed from parallel spins. With the full k-points, and relaxed only where that promised a gain, this state lies 7.6 meV per magnetic atom below parallel spins. Relaxing this order promised next to no gain, so its structure is the one to which the parallel start relaxed. The list leaves out further states, from −0.1 up. The atoms that count as magnetic here are 1/3 of the Re.", "Other spin states of Re were relaxed from the one that is given, of a net 2 μB per Re, with any net moment held. They kept its symmetry, so another distortion could lower them. The state without spin polarisation lies 454 meV per Re higher, and has no gap, so it may well need such a distortion.", "Without a U, the gap in r²SCAN of a compound with moments on an open d shell can be several times too narrow."]}}